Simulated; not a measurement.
{"formula": "CaLaMg2", "space_group": "P4/mmm", "property": "orbital make-up of the electronic states", "method": {"name": "r²SCAN, with Löwdin's projections of the states", "program": "our DFT code", "known_error": "In our tests on 61 crystals, our DFT code and VASP agreed within 0.05 eV on a centre and 1 point on a share nine times in ten, but another choice of orbitals often changes a share by 10 to 60% of itself, and typically moves a centre by 0.1 eV, or by 0.3 for an early metal's d and 0.7 for a metal's p."}, "notes": ["Our DFT code projects the states on free atoms' orbitals, made orthogonal by Löwdin's method, and our own script averages over energy, so counts and shares are approximate.", "A shell's centre is the mean energy of the middle 80% of its filled states, over all its element's atoms, and its marks are the means around their 10% and 90% points. Its count includes its share of the bonds, so a formally empty shell has one too.", "Energies are from the Fermi level, and states are counted down to −12 eV, or −17 for La 5d. A shell may have gaps between its marks, so its centre is a mean and needn't be a level. Weight in a distant band can pull a mark far out, and the centre too.", "Densities of states are of both spins, and are converged to about 5%, except beside narrow peaks and in dips. Those at the Fermi level are averaged over about 0.1 eV, so beside a steep edge they take in its tail.", "The empty d shell of Ca is projected on for the shares, and not for the counts.", "The d shells of Ca and La are wide enough to take in part of the neighbours' states, so their weight in the filled states and at the Fermi level can be too high.", "The f shell of La is empty in the free atom, so its count is mixed in from other states, and its weight in the filled states and at the Fermi level depends much on the projection."], "caution": "Some of these results are doubtful; see the notes after them.", "values": {"filled_shells": {"La 5d": {"electrons_per_atom": 2.9, "centre_eV": -1.13, "lower_mark_eV": -2.7, "upper_mark_eV": -0.2}, "La 4f": {"electrons_per_atom": 0.1, "centre_eV": -0.56, "lower_mark_eV": -1.6, "upper_mark_eV": -0.1}}, "states_at_the_fermi_level_per_eV_per_atom": 0.92, "mean_states_per_eV_per_atom_in_ranges_from_the_fermi_level": {"−1.5 to 0 eV": 0.75, "−0.3 to 0 eV": 0.73, "0 to 0.3 eV": 0.92, "0 to 1.5 eV": 0.89}, "shares_at_the_fermi_level_percent": {"La 5d": 35, "Ca 3d": 20, "La 4f": 5, "the rest": 40}, "states_at_the_fermi_level_per_eV_per_atom_of_its_element": {"Ca 3d": 0.73, "La 5d": 1.28, "La 4f": 0.18}}, "structure": {"cell": {"a": 4.011, "c": 7.875}, "sites": [["Ca", "1a", 0, 0, 0], ["La", "1b", 0, 0, 0.5], ["Mg", "2h", 0.5, 0.5, 0.2486]], "relaxed_in": "r²SCAN", "starting_structure": "a calculated one from the Alexandria database"}, "ground_state": {"method": "r²SCAN", "program": "our DFT code", "energy_above_hull_meV_per_atom": 28, "magnetic_order": "ferromagnetic", "kind_of_order_is_decided_in_this_method": false}, "notes_on_the_results": {"notes": ["Within 1.5 eV of the Fermi level the density of states, per eV and atom and averaged over about 0.1 eV, is highest (1.74) at the upper end of that range. Within 1.5 eV of the Fermi level it is lowest (0.35) at the lower end of that range.", "The rest of the states lies in shells that aren't named, such as most elements' outer s, or in no orbital, as between the atoms. At the Fermi level it is so large that the named shells are a poor description. Most metals' empty p shells aren't projected on, so their neighbours' counts and shares take in part of that weight.", "The remaining notes are on the crystal's structure and ground state.", "The crystal lies 28 meV per atom above another structure of this formula, one from the Materials Project in space group Fm-3m.", "The magnetic order is undecided, since the lowest states are too close to rank with confidence. DFT often gives a metal weak moments that the real one lacks, so this one's may not be real."]}, "run_times": {"this_property": ["Our DFT code, r²SCAN single point with density of states, 4 runs (4 atoms, 2,304-point k-mesh for the density of states, spin-polarised): from 15 s (405 k-points) to 49 s (1,183 k-points) on 16 vCPUs, summing to 1.7 min.", "Of these, the runs added for the analysis of the shells (methods run: r²SCAN) used 10 vCPU-minutes.", "Of these, the runs added for the analysis of the Fermi level (methods run: r²SCAN) used 17 vCPU-minutes.", "A calculation may also rest on runs that weren't added for it."]}}